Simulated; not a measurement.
{"film": "amorphous In–Zn oxide (In:Zn = 5:1)", "defect": "an oxygen vacancy", "method": "Plane-wave PAW DFT in VASP 6.6.1, with the potentials In_d, Ga_d_GW, Zn, O and H, at 450 eV, in a periodic amorphous cell of about 72 metal atoms, made self-consistent at the one k-point (¼, ¼, ¼). Each run begins with a rough one in PBEsol, which in a charged cell gives a BRMIX warning, as it starts from neutral atoms. Every run is a single point at a structure that r²SCAN relaxed in our DFT code, in a cell that a learned potential had quenched. A defect's structure is a minimum from a search about one site. It needn't be the lowest there, nor its charge the stable one. The cell has one defect for about 100 O, and a uniform background cancels any charge. Its O are matched to the perfect film's by the least movement, which also names any vacant site, and a distance from the defect is from the nearest of that site and its H. r²SCAN and LAK are meta-GGAs, and HSE06 is a screened hybrid. A shift is a core electron's binding energy, as XPS sees it, less its element's mean in the perfect cell. An initial-state shift has no hole, and is that of the depth of r²SCAN's 1s level, for the metals too. A shift with the hole comes from the cost in total energy of taking an electron from one atom's O 1s, In 3d, Ga 2p or Zn 2p shell and out of the cell, while the valence electrons relax, without spin, and the atoms and the other core electrons are held. That cost less the 1s level's depth is set against its mean over eight O, or two atoms of that metal, drawn at random from the perfect cell, and the difference is added to the initial-state shift. A defect's cell is aligned with the perfect one on the levels of the half of the atoms that lie furthest from the defect. The atoms described are any hydroxyl's O, the nearest metal to any H on metal and, where electrons are trapped, the nearby metal or pair of metals whose spheres gain most s electrons in r²SCAN. Beside an H, those must also match the metals that hold the electrons in our DFT code. If that leaves no O or no metal, the most changed one is added, which is that within 4 Å whose 1s level the defect moves most, up or down. In, Ga and Zn count as bonded to O within 2.65, 2.35 and 2.5 Å, and to H within 2.45, 2.2 and 2.25, and H to O within 1.3.", "film's_making": "The film is modelled by 7 cubic, periodic and stoichiometric cells of 174 atoms, with no surface and no hydrogen of their own. A learned potential cooled each from a melt, at 30 K/ps from 1,900 to 700 K, at no pressure. Most compositions were cooled more slowly, but those like this one then tend to crystallise. 1 more of this film's cells was dropped for beginning to crystallise. r²SCAN relaxed the cells to zero pressure, though a cube keeps a shear stress of about 1 GPa, and aged them: it put a vacancy (neutral, and +2) or a proton at each O, or a hydride beside each metal atom, relaxed, undid that and relaxed again, and kept any form that was over 0.04 eV lower with no O–O or metal–metal bond. A wider search can still find lower ones. A sputtered or ALD film isn't made so, and its structure may differ.", "known_errors": "An initial-state shift can have the wrong sign beside a defect: in our first 450 or so defects, r²SCAN's hole added 0.4 to 1.0 eV at a hydroxyl, and took 0.3 to 1.0 eV from a metal with trapped electrons, 0.2 ± 0.1 from a hydride's metal and 0.1 ± 0.2 from an O beside a vacancy. Beside a charged defect that was alone, with no free carriers, the shifts would be roughly 0.2 eV higher for each positive charge and lower for each negative one, which can be 100% of them, and that isn't added. The few drawn atoms leave the zero of the shifts with a hole unsure by about 0.04 eV, or 8% of a shift of 0.5 eV. In five defects' cells, a cutoff of 600 eV or four k-points moved r²SCAN's shifts by at most 0.01 eV, or 2% of their mean size. Between gases, such shifts were within about 5% of those of PySCF with all electrons, though each metal had only two or three gases. No larger cell was tried, and no second code has repeated a film.", "lab_check": "Against hydroxyls' measured O 1s shifts in eight crystalline hydroxides and oxyhydroxides, r²SCAN's were 14% (0.16 eV) off on average, mostly too small, which passes our bar of 25%. LAK's and HSE06's were 12% off. In amorphous InGaZnO₄, ZnGa₂O₄ and ZnAl₂O₄, seven separations of O 1s from a metal's line, less the same in that metal's own oxide, were 92% (0.23 eV) off in r²SCAN, which misses that bar, though the sources themselves scatter by 0.1 to 0.3 eV. The shifts of metal–metal bonds in GaSe and InSe had the right sign and were 33% too small, but are too few for a test. No shift at a vacancy or a hydride was checked.", "series": "XPS shifts: oxygen vacancies in amorphous In–Zn oxide (In:Zn = 5:1)", "cell": {"name": "cell 3, site 164", "atoms_with_no_defect": "In60 Zn12 O102", "side_Å": 13.24, "film's_density_g/cm³": 6.63}, "charge": "+2", "metals_about_the_vacant_site_in_the_perfect_film": "In2Zn", "atoms_within_4_Å_of_the_defect_or_described_below,_by_their_numbers_in_this_cell,_xyz_in_Å": "the vacant site: 0.00 0.00 0.00; Zn 60: 1.80 0.20 -1.46; In 28: -0.79 -2.09 -1.21; O 78: 1.87 -1.09 1.60; O 110: -1.88 -1.91 0.60; O 90: 1.13 -1.74 -1.88; O 171: -1.81 2.07 -0.76; In 38: -0.88 2.51 1.07; O 126: 0.54 1.66 2.36; O 145: 2.54 1.62 -0.01; O 74: -1.66 -0.62 -2.45; O 103: 0.86 1.47 -2.52; Zn 67: 2.24 -2.26 -0.11; In 24: -0.24 -2.46 2.05; In 33: 2.49 0.90 1.96; In 51: -1.20 1.51 -2.68; O 135: 0.51 -3.41 0.29; O 101: -1.23 -0.99 3.23; O 85: 3.40 -0.80 -0.90; O 157: 0.26 3.79 -0.15; O 164: -2.43 2.06 2.35", "atoms": [{"line": "O 1s of atom 90", "is": "the most changed O within 4 Å", "neighbours_(and_how_many_O_each_metal_has)": "In at 2.06 Å (5 O), Zn at 2.10 Å (4 O), Zn at 2.15 Å (5 O), In at 2.29 Å (5 O)", "from_the_defect_Å": 2.8, "in_the_perfect_film": "In at 2.08 Å (6 O), In at 2.09 Å (5 O), Zn at 2.15 Å (5 O), Zn at 2.36 Å (5 O)", "moved_from_there_Å": 0.13, "initial-state_shift_in_r²SCAN_eV": 0.36, "of_which_the_change_from_the_perfect_film_eV": 0.68, "shift_with_the_hole_eV": {"r²SCAN": 0.22, "LAK": 0.23, "HSE06": 0.25}}, {"line": "Zn 2p of atom 60", "is": "the most changed metal within 4 Å", "neighbours": "O at 1.90, 1.97, 2.10 and 2.16 Å; nearest metal Zn at 2.74 Å", "from_the_defect_Å": 2.33, "in_the_perfect_film": "O at 1.93, 1.97, 2.04, 2.12 and 2.36 Å; nearest metal Zn at 2.81 Å", "moved_from_there_Å": 0.45, "initial-state_shift_in_r²SCAN_eV": 0.91, "of_which_the_change_from_the_perfect_film_eV": 1.07, "shift_with_the_hole_eV": {"r²SCAN": 0.87, "LAK": 0.9, "HSE06": 0.93}}], "other_atoms_within_4_Å": {"columns": "the atom (and its neighbours), its distance from the defect in Å, its initial-state shift in r²SCAN, and the change in that from the perfect film, in eV", "rows": ["In 28 (5 O, was 6 O) 2.54 0.51 0.53", "O 78 (In3Zn, was In2Zn) 2.69 0.23 0.41", "O 110 (In4) 2.75 0.19 0.13", "O 171 (In4) 2.86 0.32 0.31", "In 38 (5 O) 2.86 0.15 0.27", "O 126 (In3, was In4) 2.94 0.19 0.03", "O 145 (In3Zn) 3.01 0.61 0.26", "O 74 (In4) 3.02 0.68 0.11", "O 103 (InZn3) 3.04 0.57 0.30", "Zn 67 (5 O) 3.18 -0.07 0.12", "In 24 (6 O, was 5 O) 3.21 0.35 -0.06", "In 33 (4 O, was 5 O) 3.29 0.53 0.23", "In 51 (5 O) 3.30 0.30 0.18", "O 135 (In4Zn) 3.46 0.26 0.08", "O 101 (In4) 3.60 0.23 -0.07", "O 85 (In2Zn2) 3.61 0.33 0.23", "O 157 (In4) 3.81 -0.14 0.20", "O 164 (In2Zn, was In3Zn) 3.96 -0.43 -0.27"]}, "initial-state_shifts_in_r²SCAN_of_the_cell's_101_O": {"mean_change_from_the_perfect_film_of_the_13_within_4_Å_eV": 0.18, "greatest_eV": {"here": 0.77, "at_the_same_sites_in_the_perfect_film": 0.75}, "number_over_+0.8_eV": {"here": 0, "at_the_same_sites_in_the_perfect_film": 0}}, "rough_addition_to_the_shifts_beside_the_defect_if_it_were_alone,_with_no_background_or_free_carriers,_as_a_point_charge_in_the_film's_calculated_static_permittivity_eV": 0.33, "mean_seconds_for_one_hole_on_16_vCPUs,_with_the_last_two_starting_from_r²SCAN's_orbitals": {"the start in PBEsol": 256, "r²SCAN": 390, "LAK": 551, "HSE06": 2368}, "run_times": ["r²SCAN ground state, with core levels and field gradients, in VASP, 2 runs (173 to 174 atoms): 597 to 604 s each on 16 vCPUs (AMD EPYC).", "single points with a core hole in r²SCAN, then LAK, then HSE06, in VASP, 2 runs (173 atoms): 3,197 to 3,936 s each on 16 vCPUs (AMD EPYC, Intel Xeon).", "LAK ground state, with core levels and field gradients, in VASP (173 atoms): 1,086 s on 16 vCPUs (AMD EPYC).", "HSE06 ground state, with core levels and field gradients, in VASP (173 atoms): 2,525 s on 16 vCPUs (Intel Xeon)."]}